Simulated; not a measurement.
{"formula": "ZnCO3", "space_group": "R-3c", "property": "relaxed structure and ground state", "method": {"name": "r²SCAN+rVV10", "program": "dft", "in_general": "The crystal is relaxed with density functional theory in a plane-wave PAW code, using r²SCAN+rVV10, with spin. That is r²SCAN, a meta-GGA functional, with the nonlocal rVV10 term for dispersion forces. DFT starts from a learned potential's guess (PET-MAD or PET-OMat) where that lies near the starting structure, and from the starting structure too where the guess goes far. A few collinear magnetic orders are tried wherever a moment survives, and the relaxation keeps the starting symmetry unless such an order lowers it. All this is at 0 K, for perfectly ordered crystals, without zero-point energy, spin–orbit coupling or a Hubbard U."}, "values": {"volume_Å3_per_atom": 9.23, "density_g_per_cm3": 4.51, "formation_energy_eV_per_atom": -1.623, "cohesive_energy_eV_per_atom": 5.21, "band_gap_eV": 4.4, "least_direct_gap_eV": 5.31, "magnetic_order": "none"}, "structure": {"cell": {"a": 4.64, "c": 14.845}, "sites": [["Zn", "6b", 0, 0, 0], ["C", "6a", 0, 0, 0.25], ["O", "18e", 0.2769, 0, 0.25]], "relaxed_in": "r²SCAN+rVV10", "starting_structure": "a measured one from the Crystallography Open Database", "before_relaxation": {"space_group": "R-3c", "cell": {"a": 4.653, "c": 15.025}, "sites": [["Zn", "6b", 0, 0, 0], ["C", "6a", 0, 0, 0.25], ["O", "18e", 0.2764, 0, 0.25]]}}, "measured": ["Measured at an unlisted temperature: a = 4.653 Å and c = 15.025 Å (American Mineralogist 46, 1283, 1961; COD 9000099). The relaxed volume is 1.8% smaller. In the measured cell, the relaxed fractional coordinates put every atom within 0.01 Å of its measured place."], "notes_on_the_results": {"notes": ["Relaxed ZnCO₃: space group R-3c, 10 atoms in the primitive cell, 9.23 Å³ per atom, 4.51 g/cm³", "Neighbours: Zn has 6 O at 2.10 Å [ZnO₆ octahedron]. C has 3 O at 1.28 Å. O has 1 C at 1.28 Å and 2 Zn at 2.10 Å. The shortest Zn–Zn distance is 3.65 Å.", "Formation energy: −1.623 eV per atom, from hcp Zn (space group P6_3/mmc), graphite (space group P6_3/mmc) and O₂ molecules.", "Cohesive energy: 5.21 eV per atom, from free atoms. The elements' own are Zn 1.68, C 7.71, O 2.85.", "Magnetism: no moments survive from a start with parallel spins.", "Band gap (r²SCAN+rVV10): 4.40 eV, indirect, from the zone-boundary point k = (0, 0.5, 1) to a point near k = (0, 0, 1). The least direct gap is 5.31 eV, at a point near k = (0, 0, 0.64). Here k is in the reciprocal axes of the conventional cell."]}, "run_times": {"this_calculation": ["r²SCAN+rVV10 single point, 2 runs (10 atoms): 6 s (448 k-points) and 12 s (100 k-points, spin-polarised) on 4 vCPUs (AMD EPYC).", "r²SCAN+rVV10 relaxation (10 atoms, 100 k-points, 6 steps): 18 s on 4 vCPUs (AMD EPYC).", "r²SCAN+rVV10 single point with band energies, 3 runs (10 atoms, 100 k-points): from 5 s (bands at 40 k-points) to 7 s (bands at 91 k-points) on 4 vCPUs (AMD EPYC), summing to 17 s.", "Together these used 3.5 vCPU-minutes."]}}